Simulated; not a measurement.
{"formula": "Rh3Zn2In2", "space_group": "C2/m", "property": "relaxed structure and formation energy", "method": {"name": "r²SCAN", "program": "dft", "known_error": "On alloys and other crystals with few anions or none in our tests, it missed measured formation enthalpies by 0.05 eV per atom and volumes by 1.5% on average. Its competing phases and elements may have used any of our builds. Put on one zero, their energies agreed within 0.13 meV per atom in nine of ten, but about one magnetic run in fifty ended in another state."}, "notes": ["The hull is built from a list of measured and predicted phases of these elements, in the same method. Most of those were relaxed by a learned potential and then loosely by DFT, which in a few left the potential's cell as it was.", "In our tests the cohesive energies of 22 transition metals missed by 0.4 eV per atom on average, and a compound carries its elements' errors in proportion.", "The states at the Fermi level are averaged over about 0.1 eV.", "A label such as Rh1 counts that element's sites, in the structure's order.", "The formation energy is relative to fcc Rh, hcp Zn and tetragonal In.", "Our list of phases has no other structure of this formula, so none was compared."], "structure": {"cell": {"a": 7.714, "b": 4.449, "c": 7.537, "beta": 120.19}, "sites": [["Rh", "2a", 0, 0, 0], ["Rh", "4i", 0.4713, 0, 0.2732], ["Zn", "4i", 0.1962, 0, 0.3932], ["In", "4i", 0.2533, 0, 0.8421]], "relaxed_in": "r²SCAN", "before_relaxation": {"source": "a calculated one from the Alexandria database", "space_group": "C2/m", "cell": {"a": 7.777, "b": 4.503, "c": 7.505, "beta": 119.3}, "sites": [["Rh", "2a", 0, 0, 0], ["Rh", "4i", 0.4685, 0, 0.2778], ["Zn", "4i", 0.1879, 0, 0.397], ["In", "4i", 0.2567, 0, 0.8434]]}}, "values": {"formation_energy_eV_per_atom": -0.383, "energy_above_hull_meV_per_atom": 102, "cohesive_energy_eV_per_atom": 3.82, "band_gap_eV": 0.0, "states_at_fermi_level_per_eV_per_atom": 0.42, "unenhanced_sommerfeld_coefficient_mJ_per_K2_per_mol_of_atoms": 1.0, "density_g_per_cm3": 9.94, "volume_Å3_per_atom": 15.97, "magnetic_order": "none", "dimensions_of_bonding": 3, "is_polar": false, "nearest_neighbours_Å": {"Rh–Zn": 2.53, "Rh–In": 2.67}, "neighbours": {"Rh1": "2 Zn at 2.56 Å, 6 In (2 at 2.75 and 4 at 2.78 Å) and 6 Rh (4 at 3.11 and 2 at 3.15 Å)", "Rh2": "4 Zn (1 at 2.53, 2 at 2.68 and 1 at 2.69 Å), 4 In (1 at 2.67, 2 at 2.68 and 1 at 2.81 Å) and 4 Rh (2 at 3.11, 1 at 3.15 and 1 at 3.22 Å)", "Zn": "5 Rh at 2.53 to 2.69 Å, 2 Zn at 2.62 Å and 4 In (2 at 2.99, 1 at 3.00 and 1 at 3.18 Å)", "In": "7 Rh at 2.67 to 2.81 Å and 4 Zn (2 at 2.99, 1 at 3.00 and 1 at 3.18 Å)"}, "shortest_distances_of_other_pairs_Å": {"In–In": 3.28}, "lowest_mixture_of_other_formulas": [{"formula": "Rh3ZnIn2", "space_group": "P4/mmm", "share_of_atoms": 0.49, "formation_energy_eV_per_atom": -0.516, "structure_is_from": "Alexandria"}, {"formula": "Rh2Zn5", "space_group": "Pbam", "share_of_atoms": 0.286, "formation_energy_eV_per_atom": -0.411, "structure_is_by_analogy": true}, {"formula": "Rh5In6", "space_group": "P-3m1", "share_of_atoms": 0.225, "formation_energy_eV_per_atom": -0.512, "structure_is_from": "our own calculations"}], "energy_above_that_mixture_meV_per_atom": 102}, "notes_on_the_results": {"notes": ["DFT reaches this structure both by itself and after a learned potential has taken the relaxation's first steps. No distortion of lower symmetry was looked for, except any that an order of spins or orbitals brings, so the crystal may be unstable against one.", "No lower state came from starting with parallel spins."]}, "run_times": {"relaxation_and_ground_state": ["The learned potential PET-MAD, first guess at the structure, which DFT may not use (7 atoms): 13 s on 4 vCPUs (AMD EPYC).", "r²SCAN single point, 6 runs (7 atoms): from 10 s (288 k-points, light settings) to 27 s (768 k-points) on 4 vCPUs, summing to 89 s.", "r²SCAN relaxation, 2 runs (7 atoms): 14 s (375 k-points, 8 steps) and 16 s (768 k-points, 5 steps) on 16 vCPUs (AMD EPYC).", "r²SCAN relaxation (7 atoms, 120 k-points, 4 steps): 10 s on 4 vCPUs (Intel Xeon).", "r²SCAN single point with band energies (7 atoms, 405 k-points, bands at 516 k-points): 9 s on 16 vCPUs (AMD EPYC).", "Together these used 18 vCPU-minutes."]}}